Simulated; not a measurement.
{"formula": "Ti3Ni4P4", "space_group": "Immm", "property": "relaxed structure and formation energy", "method": {"name": "r²SCAN", "program": "dft", "known_error": "On compounds other than oxides and halides in our tests, it missed measured formation enthalpies by 0.06 eV per atom and volumes by 1.6% on average. Its competing phases and elements may have used any of our builds. Put on one zero, their energies agreed within 0.13 meV per atom in nine of ten, but about one magnetic run in fifty ended in another state."}, "notes": ["A learned potential took the relaxation's first steps, and DFT finished it. No distortion of lower symmetry was looked for, except any that an order of spins or orbitals brings, so the crystal may be unstable against one.", "The hull is built from a list of measured and predicted phases of these elements, in the same method. Most of those were relaxed by a learned potential and then loosely by DFT, which in a few left the potential's cell as it was.", "In our tests the cohesive energies of 22 transition metals missed by 0.4 eV per atom on average, and a compound carries its elements' errors in proportion.", "The states at the Fermi level are averaged over about 0.1 eV.", "A label such as Ti1 counts that element's sites, in the structure's order.", "The formation energy is relative to ω-Ti (lower in r²SCAN than its usual form), ferromagnetic fcc Ni and black P (measured enthalpies usually start from red P or else from white P, which lies higher)."], "values": {"formation_energy_eV_per_atom": -0.979, "energy_above_hull_meV_per_atom": 45, "cohesive_energy_eV_per_atom": 5.18, "band_gap_eV": 0.0, "states_at_fermi_level_per_eV_per_atom": 0.57, "unenhanced_sommerfeld_coefficient_mJ_per_K2_per_mol_of_atoms": 1.34, "density_g_per_cm3": 6.14, "volume_Å3_per_atom": 12.34, "magnetic_order": "none", "dimensions_of_bonding": 3, "is_polar": false, "nearest_neighbours_Å": {"Ni–P": 2.18, "Ti–P": 2.56}, "neighbours": {"Ti1": "6 P (4 at 2.56 and 2 at 2.65 Å) and 8 Ni at 3.02 Å [TiP₆ octahedron, angles 87 to 93°]", "Ti2": "6 P (4 at 2.61 and 2 at 2.63 Å), 1 Ti at 2.69 Å and 6 Ni (4 at 2.74 and 2 at 2.82 Å) [distorted TiP₆ trigonal prism; 2 more P at 3.49 Å]", "Ni": "4 P (1 at 2.18, 2 at 2.24 and 1 at 2.31 Å), 3 Ni (1 at 2.54 and 2 at 2.59 Å) and 5 Ti (2 at 2.74, 1 at 2.82 and 2 at 3.02 Å) [NiP₄ tetrahedron, angles 103 to 113°]", "P1": "2 Ni at 2.18 Å (149° apart) and 6 Ti (2 at 2.56 and 4 at 2.61 Å)", "P2": "6 Ni (4 at 2.24 and 2 at 2.31 Å) and 3 Ti (2 at 2.63 and 1 at 2.65 Å)"}, "lowest_mixture_of_other_formulas": [{"formula": "TiNiP", "space_group": "Pnma", "share_of_atoms": 0.818, "formation_energy_eV_per_atom": -1.131, "structure_is_from": "the Materials Project"}, {"formula": "Ni5P4", "space_group": "P6_3mc", "share_of_atoms": 0.136, "formation_energy_eV_per_atom": -0.504, "structure_is_from": "the Materials Project"}, {"formula": "NiP2", "space_group": "Pnnm", "share_of_atoms": 0.045, "formation_energy_eV_per_atom": -0.436, "structure_is_by_analogy": true}], "energy_above_that_mixture_meV_per_atom": 35}, "structure": {"cell": {"a": 3.52, "b": 6.475, "c": 11.914}, "sites": [["Ti", "2a", 0, 0, 0], ["Ti", "4j", 0.5, 0, 0.3872], ["Ni", "8l", 0, 0.3036, 0.3242], ["P", "4h", 0, 0.2123, 0.5], ["P", "4i", 0, 0, 0.2227]], "relaxed_in": "r²SCAN", "before_relaxation": {"source": "a calculated one from the Alexandria database", "space_group": "Immm", "cell": {"a": 3.534, "b": 6.518, "c": 12.002}, "sites": [["Ti", "2a", 0, 0, 0], ["Ti", "4j", 0.5, 0, 0.3872], ["Ni", "8l", 0, 0.3043, 0.3246], ["P", "4h", 0, 0.2099, 0.5], ["P", "4i", 0, 0, 0.2232]]}}, "notes_on_the_results": {"notes": ["Through its 6 P, Ti1 shares edges with 6 Ti and 8 Ni, and corners with 12 Ti (Ti–P–Ti 138 to 148°) and 4 Ni. Through its 6 P, Ti2 shares faces with 3 Ti, edges with 4 Ti and 6 Ni, and corners with 6 Ti (Ti–P–Ti 138 to 148°) and 8 Ni. Through its 4 P, Ni shares edges with 5 Ti and 3 Ni, and corners with 5 Ti and 10 Ni (Ni–P–Ni 103 to 151°).", "The crystal lies 45 meV per atom above another structure of this formula, one from OQMD in space group Pm. That structure has a formation energy of −1.024 eV per atom and 13.1 Å³ per atom, and is listed with 11 atoms in its primitive cell. On its own mesh of k-points, that structure's gap is zero in r²SCAN.", "No lower state came from starting with parallel or opposed spins. The first, coarse run had moments, which died in the relaxation."]}, "run_times": {"relaxation_and_ground_state": ["The learned potential PET-OMat, first guess at the structure, which DFT may not use (11 atoms): 8 s on 4 vCPUs (AMD EPYC).", "r²SCAN single point, 8 runs (11 atoms): from 9 s (240 k-points, light settings) to 26 s (240 k-points, spin-polarised, light settings) on 4 vCPUs, summing to 2.3 min.", "r²SCAN single point, 4 runs: from 8 s (11 atoms, 768 k-points) to 21 s (22 atoms, 144 k-points, spin-polarised, light settings) on 16 vCPUs (AMD EPYC), summing to 61 s.", "r²SCAN relaxation, 2 runs (11 atoms, 288 k-points, spin-polarised, 6 steps): 10 to 22 s each on 16 vCPUs (AMD EPYC).", "r²SCAN single point with band energies (11 atoms, 432 k-points, bands at 267 k-points): 13 s on 16 vCPUs (AMD EPYC).", "Together these used 38 vCPU-minutes."]}}